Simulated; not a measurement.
{"film": "amorphous Ga₂O₃", "defect": "one H in an oxygen vacancy", "series": "Single H atoms in oxygen vacancies in amorphous Ga₂O₃, from site to site", "method": "Plane-wave PAW DFT in our DFT code, at the one k-point (¼, ¼, ¼) and at the film's own fixed lattice. r²SCAN found the structures, with the middle of a smooth cutoff at 330 eV in the searches and then at 540 eV. HSE06, DD-PBE0 and HISS are single points at those structures, at 510 eV. DD-PBE0 has 1/ε∞ = 0.307 of exact exchange, by the film's calculated ε∞, and HISS is a double range-separated hybrid. An even number of electrons was relaxed without spin, and then tested for a lower magnetic state in r²SCAN, but in the hybrids only at saddles with a narrow gap. \"HSE06, relaxed\" is no single point, but has each structure converged again in HSE06. At each charge DFT relaxed starting structures about the site, and for a full shell that stayed there a learned potential proposed more. The lowest form at the site was taken, which needn't be the lowest in the cell. Where hops were searched, it then settled, step by step, into any lower minimum that it reaches with its electrons kept, either over less than 0.2 eV or, if that minimum is no hop away, by a way no higher than its lowest hop. Values are for the settled form unless they say otherwise. Only forms with the H on metal were searched, and a hydroxyl beside trapped electrons may lie lower. Further electrons count as the defect's if a metal within 4.2 Å of the H has a good share of them, so their trap may be a new bond beside it. Some starts at −1 moved metals or an O by 1 to 3 Å to make room for one, and how fast such a form arises is unknown. The learned potential followed up only the first round of those starts, and only where that gave a new or lower form. A formation energy has the Fermi level at the conduction edge, counts O from ½O₂ and H from ½H₂ at rest, and has Kumagai and Oba's correction for a charge's images. A level (q/q′) is the Fermi level at which those charges tie. Levels are counted from the same method's conduction edge in the perfect cell, with its atoms at rest, so a negative one is in the gap and a positive one in the band. That edge is at Γ, from a 2×2×2 mesh. Electrons that spread over more than a quarter of the atoms are the band's, and give no value. Atoms' shares and charges, lengths and harmonic wavenumbers are r²SCAN's. A free energy adds the ideal gas and three modes for each atom that comes or goes, and no other change in the film's vibrations or edges. To see whether the glass itself had relaxed, each full shell's form was undone, with any missing O put back in the best of up to 25 holes. A form one hop away wasn't, and may include such a gain. It's the end of one of the lowest few hops, and others may end lower. In, Ga and Zn count as bonded to O within 2.65, 2.35 and 2.5 Å, and to H within 2.45, 2.2 and 2.25. A bond to O is broken or made if it passes that by 0.15 Å on both sides. Coordinates are in Å from the O, the vacant site, the H or the middle of two H.", "film's_making": "The film is modelled by 8 cubic, periodic and stoichiometric cells of 180 atoms, with no surface and no hydrogen of their own. A learned potential cooled each from a melt, at 10 K/ps from 1,900 to 700 K, at no pressure. r²SCAN relaxed the cells to zero pressure, though a cube keeps a shear stress of about 1 GPa, and aged them: it put a vacancy (neutral, and +2) or a proton at each O, or a hydride beside each metal atom, relaxed, undid that and relaxed again, and kept any form that was over 0.04 eV lower with no O–O or metal–metal bond. A wider search can still find lower ones. A sputtered or ALD film isn't made so, and its structure may differ.", "known_errors": "At 34 sites r²SCAN's search was repeated with twice the effort and another seed. Of their 60 forms, 49 kept their energy within 0.05 eV. Seven came out lower, by up to 0.4 eV (about 30% of r²SCAN's gap), and four higher, by up to 0.75. Forms in five compositions were relaxed again in cells eight times as large, in r²SCAN at the lower cutoff and with no new search. Some bare vacancies then gave their electrons to the band, and fell by 0.4 to 1.5 eV (30% of r²SCAN's gap or more), so the small cell can hold forms that a film wouldn't. They were all three neutral ones whose filled level lay within 0.3 eV of the conduction edge, three of 13 from there to 0.7, and seven of nine at +1 within 0.6, but none of 13 deeper forms. With electrons kept at the defect, 39 levels moved by 0.05 eV (root mean square; 4% of that gap), and 81 formation energies by 0.06, but 20 others, in which more than five atoms move over 0.5 Å, by 0.18 (15%). At the same structures, 16 r²SCAN levels differed in VASP by 0.04 eV, and 40 formation energies by 0.07 (root mean squares; 3 and 5% of the gap). From each method's conduction edge, 29 levels lay on average 0.57 eV higher in r²SCAN than in the RPA with G₀W₀'s edge, and 0.40 higher in HSE06 (19 and 14% of G₀W₀'s gap). DD-PBE0's and HISS's differed from the RPA's by 2 and 5% of it (root mean squares), though their gaps are 17% wider. Those tests were made before starts that rearrange the film were added at −1. With about twice the starts, that form's energy then stayed within 0.05 eV at 11 of 16 sites, fell at two, by up to 0.7 eV (about half of r²SCAN's gap), and rose at three, by up to 0.5. In cells eight times as large, 20 forms with two electrons trapped beside one H were relaxed again too. Five of the nine whose filled level lay over r²SCAN's conduction edge or within 0.3 eV of it gave them to the band, but none of 11 deeper ones. With their electrons kept, their levels moved by 0.05 eV (root mean square; 3% of r²SCAN's gap). ", "lab_check": "We found no measured thermodynamic level or formation energy of this defect in an amorphous film, so those and their trends with composition are unchecked. In crystalline ZnO, r²SCAN makes H on an O site a shallow donor, as is observed. Five of hydrogen's harmonic wavenumbers in crystalline ZnO and In₂O₃ were 5.3% from measured ones in r²SCAN (root mean square, with the stretches' anharmonicity taken out), which just misses our bar of 5%. This defect's two were 8% low and 5% high. HSE06's gap of amorphous InGaZnO₄ is 21% under measured ones, and DD-PBE0's and HISS's are 8 to 9% over.", "cell": {"atoms": "Ga72 O108", "side_Å": 12.8, "film's_density_g/cm³": 5.26}, "site": "cell 7, site 179 (Ga3), an O that was chosen at random, apart from its cell's others", "that_O_in_the_perfect_film": {"its_metals_(and_how_many_O_each_has)": "Ga at 1.86 Å (4 O), Ga at 1.86 Å (4 O), Ga at 1.89 Å (4 O)", "Bader_charge_e": -1.34, "electron's_potential_energy_over_the_mean_at_O_eV": -0.25, "atoms_within_3.5_Å_xyz": "O 0.00 0.00 0.00; Ga -0.93 -1.32 -0.91; Ga 1.11 1.44 -0.35; Ga -0.41 -0.43 1.80; O -1.05 -0.31 -2.51; O -1.38 -1.94 1.38; O 1.29 -0.26 2.42; O 2.67 0.71 0.31; Ga 2.47 -1.11 0.82; O 1.63 1.34 -2.14; O -2.75 -1.13 -0.69; O 1.22 -2.55 1.20; O -1.59 0.74 2.56; O -0.41 -3.06 -0.87; O 0.88 3.06 0.60; O -0.81 2.81 -1.45; Ga 0.38 0.60 -3.23; O -2.95 1.56 -0.18"}, "cell's_gap_eV": {"r²SCAN": 2.29, "HSE06": 3.44, "DD-PBE0": 4.74, "HISS": 4.49, "HSE06, relaxed": 3.46}, "calculated_static_permittivity_in_the_correction": 11.1, "charges": [{"charge": "+1", "starting_structures": "28", "hydrogen_is": "H on metal", "hydrogen": [{"nearest_O_Å": 2.657, "its_metals": "Ga at 1.69 Å (3 O), Ga at 1.79 Å (3 O)", "Bader_charge_e": -0.46}], "from_the_chosen_site_Å": 0.42, "film's_change": {"furthest_move": "Ga by 1.01 Å", "move_over_0.5_Å": "1 Ga", "bonds_made": "1 Ga–O"}, "atoms_within_3.5_Å_xyz": "H 0.00 0.00 0.00; Ga 1.26 1.09 -0.27; Ga -0.36 -0.78 1.57; O 1.34 -0.70 2.18; O -1.00 -0.59 -2.57; O 2.80 0.29 0.31; O -1.43 0.37 2.48; O 1.75 0.99 -2.07; O -0.68 2.44 -1.43; O -1.23 -2.34 1.35; O 1.04 2.71 0.63; O -2.78 1.13 -0.19; Ga -1.17 -2.26 -1.68; O -2.60 -1.58 -0.78; Ga 2.67 -1.56 0.78; Ga 0.52 0.27 -3.16", "H's_wavenumbers_cm⁻¹": [1496, 1086, 660], "formation_energy_eV": {"r²SCAN": 4.78, "HSE06": 4.96, "DD-PBE0": 5.58, "HISS": 5.69, "HSE06, relaxed": 4.97}, "of_which_the_images'_correction_in_r²SCAN_eV": 0.14, "a_lower_form_one_hop_away": {"hop": "from H on metal to a hydroxyl", "barrier_in_r²SCAN_eV": 1.7, "formation_energy_eV": {"r²SCAN": 4.3, "HSE06": 4.37, "DD-PBE0": 5.03, "HISS": 5.24, "HSE06, relaxed": 4.38}}, "to_add_for_a_free_energy_eV": {"note": "Those two gases can't be in equilibrium together. In H₂, water sets a far lower potential for O, which wasn't calculated."}}, {"charge": "0", "starting_structures": "11, of which 1 gave electrons to the conduction band", "hydrogen_is": "H on metal", "hydrogen": [{"nearest_O_Å": 2.521, "its_metals": "Ga at 1.55 Å (4 O)", "Bader_charge_e": -0.39}], "trapped_electrons": {"of_the_highest_filled_level": "Ga with 3 O has 29% (and gains 0.53 e), Ga with 4 O has 11% (and gains 0.19 e)", "closest_of_those_metals": "Ga–Ga at 2.66 Å, against 3.04 in the perfect film"}, "from_the_chosen_site_Å": 1.13, "film's_change": {"furthest_move": "O by 2.50 Å", "move_over_0.5_Å": "5 O and 4 Ga", "bonds_broken": "4 Ga–O", "bonds_made": "5 Ga–O"}, "trapped_electrons'_Kohn–Sham_level_eV": {"r²SCAN": -1.12, "HSE06": -1.82, "DD-PBE0": -2.99, "HISS": -2.56, "HSE06, relaxed": -1.77}, "formation_energy_eV": {"r²SCAN": 4.95, "HSE06": 4.9, "DD-PBE0": 5.01, "HISS": 5.31, "HSE06, relaxed": 4.89}}, {"charge": "−1", "starting_structures": "60, of which 15 gave electrons to the conduction band, 5 went to another place or bonding and 2 trapped their charge elsewhere in the film", "hydrogen_is": "H on metal", "hydrogen": [{"nearest_O_Å": 2.525, "its_metals": "Ga at 1.56 Å (4 O)", "Bader_charge_e": -0.41}], "trapped_electrons": {"of_the_highest_filled_level": "Ga with 3 O has 19% (and gains 0.67 e), Ga with 3 O has 16% (and gains 0.58 e)", "closest_of_those_metals": "Ga–Ga at 2.37 Å, against 3.04 in the perfect film"}, "from_the_chosen_site_Å": 1.15, "film's_change": {"furthest_move": "O by 2.49 Å", "move_over_0.5_Å": "4 O and 4 Ga", "bonds_broken": "4 Ga–O", "bonds_made": "3 Ga–O"}, "atoms_within_3.5_Å_xyz": "H 0.00 0.00 0.00; Ga 1.44 0.25 -0.56; O 1.40 -1.76 -1.14; O -2.50 0.65 -0.50; O 1.55 2.14 0.10; Ga -0.31 -2.34 -1.20; O -0.39 1.85 -1.86; O -1.26 -0.39 2.44; Ga 0.06 -1.73 2.27; O 2.81 -0.45 0.60; Ga 1.96 -0.30 2.30; O -2.10 -2.02 -0.89; Ga -2.72 0.42 1.36; O -0.63 -1.22 -2.78; O 2.16 0.48 -2.32; O 1.15 1.42 2.69; O -0.90 -2.96 1.26; Ga -2.21 2.17 -1.62", "H's_wavenumbers_cm⁻¹": [1893, 837, 619], "trapped_electrons'_Kohn–Sham_level_eV": {"r²SCAN": -1.28, "HSE06": -2.06, "DD-PBE0": -3.22, "HISS": -2.78, "HSE06, relaxed": -2.05}, "formation_energy_eV": {"r²SCAN": 4.21, "HSE06": 3.82, "DD-PBE0": 3.39, "HISS": 3.78, "HSE06, relaxed": 3.8}, "of_which_the_images'_correction_in_r²SCAN_eV": 0.14, "to_add_for_a_free_energy_eV": {"note": "Those two gases can't be in equilibrium together. In H₂, water sets a far lower potential for O, which wasn't calculated."}}], "level_(+1/−1)_from_the_conduction_edge_eV": {"r²SCAN": -0.29, "HSE06": -0.57, "DD-PBE0": -1.09, "HISS": -0.95, "HSE06, relaxed": -0.59}, "that_level_with_the_lower_forms_one_hop_away_eV": {"r²SCAN": -0.04, "HSE06": -0.27, "DD-PBE0": -0.82, "HISS": -0.73, "HSE06, relaxed": -0.29}, "stable_charge_at_the_conduction_edge,_before_any_hop": {"r²SCAN": "−1", "HSE06": "−1", "DD-PBE0": "−1", "HISS": "−1", "HSE06, relaxed": "−1"}, "those_methods_agree_on_it": true, "notes": ["At charge 0, the program warns of unconfirmed_state in r²SCAN, HSE06, DD-PBE0 and relaxed HSE06.", "At charge −1, the film doesn't go back once the defect is undone, but in r²SCAN stays 0.16 eV over where it began."], "note_on_the_runs": "A run of rough relaxations has up to four, with the time of all and the steps of the longest.", "run_times": ["rough r²SCAN relaxations of a search, in our DFT code, 13 runs (180 atoms): 90 to 398 s each on 8 vCPUs (AMD EPYC).", "relaxations with a learned potential, and not DFT, 2 runs (180 atoms): 8 s each on one shared H100.", "rough r²SCAN relaxations of a search, in our DFT code, 31 runs (180 atoms): 129 to 3,567 s each on 4 vCPUs (AMD EPYC, Intel Xeon).", "r²SCAN relaxation and single point, in our DFT code, 4 runs (180 atoms): 159 to 629 s each on 8 vCPUs (AMD EPYC, Intel Xeon).", "single points in HSE06, DD-PBE0, HISS, with the search for lower states, in our DFT code, 2 runs (180 atoms): 36 to 50 s each on one H200.", "HSE06 relaxation and single point, in our DFT code, 2 runs (180 atoms): 19 s each on one H200.", "r²SCAN force constants by finite differences, in our DFT code, 3 runs (180 atoms): 268 to 385 s each on 8 vCPUs (AMD EPYC, Intel Xeon).", "single points in HSE06, DD-PBE0, HISS, with the search for lower states, in our DFT code, 2 runs (180 atoms): 47 to 195 s each on one H100.", "HSE06 relaxation and single point, in our DFT code, 2 runs (180 atoms): 26 to 74 s each on one H100.", "the molecule O₂ in each method, in our DFT code (2 atoms): 46 s on one H200.", "the molecule H₂ in each method, in our DFT code (2 atoms): 47 s on one H200.", "rough r²SCAN relaxations of a search, in our DFT code (180 atoms): 12 s on one H200.", "r²SCAN relaxation and single point, in our DFT code (180 atoms): 14 s on one H200.", "single points in r²SCAN, HSE06, DD-PBE0, HISS, with the search for lower states, in our DFT code (180 atoms): 116 s on one H200.", "single points in HSE06, with the search for lower states, in our DFT code (180 atoms): 36 s on one H200."]}